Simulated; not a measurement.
{"material": "amorphous Si₀.₉B₀.₁O₁.₉₅ on 4H-SiC", "family": "amorphous insulators on GaN and silicon carbide", "design": {"channel": "4H-SiC", "host": "Si", "guest": "B", "share": 0.1, "nitrogen": 0}, "what": "one periodic stack of amorphous Si₀.₉B₀.₁O₁.₉₅ and 4H-SiC(0001), with two interfaces", "formula": "B4C120H24O84Si153", "method": "Quenched from the melt with the learned potential PET-MAD, and partly relaxed in r²SCAN with the channel's inner planes held. The barriers use this stack's line-up, HSE06 edges for the channel, and dielectric-dependent PBE0 edges for the vibrating glass. The channel is two mirrored halves, whose backs are capped with hydrogen and face each other across a gap.", "check_against_measurements": {"summary": "Barriers for holes were compared with 18 photoemission values from three groups, mostly of simple oxides on GaN. A change of insulator within one group's values was 0.63 eV off, against 1.03 eV for predicting no change, but among the metal oxides alone it was hardly better than predicting no change. Barriers for electrons failed the same check (1.6 eV off, no better than no change), and oxynitrides, the interface's own dipole and the other properties are unchecked.", "properties": {"barrier for holes": {"bar": "missed, with an error in a change of 0.63 eV, where 0.5 was allowed and predicting no change gives 1.03", "least_change_taken_as_resolved": "0.65 eV"}}, "failed": {"barrier for electrons": "an error in a change of 1.63 eV, against a bar of 0.50 and 1.60 for predicting no change"}}, "known_limit": "Against 12 measured cases on GaN and SiC, ten of this method's conduction edges were within about 0.8 eV, as often high as low. MgO's was about 3 eV too low, and that of an oxide of Al and Ti 1.5 eV too high. So a change in the barrier for electrons between insulators was no better than predicting none.", "caveats": ["By our own rule, a cell is partly crystallised if its cations' strongest Bragg peak is over half a perfect crystal's. Glassy ones have 0.15 to 0.4 of it, and some lie between.", "The hybrid's gaps of these glasses can miss those of real films by about 2 eV either way. Silica's is 9.9 eV against a measured 8.9 (Afanas'ev and Stesmans, 2000), and MgO's barriers on GaN are 2.3 eV for holes and 0.1 for electrons, against a measured 1.2 and 2.8 (Supardan and colleagues, 2019)."], "against_photoemission": "This very pair wasn't compared. In the check's SiO₂ on 4H-SiC, the insulator's conduction edge over the channel's valence edge is 0.13 eV above one group's measured value, and the barrier for holes is 0.88 eV above one group's measured value. This design may miss by another amount.", "quench_ps": 13.8, "partly_crystallised": false, "strongest_bragg_peak_of_the_cations": 0.197, "barriers_ev": {"electrons": 2.299, "holes": 4.584}, "r2scan_gap_at_one_k_point_ev": 2.886, "largest_force_left_ev_angstrom": 0.039, "structure_from_learned_potential": {"lattice_angstrom": [[9.228, 5.328, 0.0], [-9.228, 5.328, 0.0], [0.0, 0.0, 46.416]], "sites_fractional": [["Si", 0.9928, 0.4993, 0.5913], ["Si", 0.1687, 0.8383, 0.5915], ["Si", 0.9896, 0.995, 0.59], ["Si", 0.1603, 0.3291, 0.5904], ["Si", 0.3275, 0.6619, 0.5921], ["Si", 0.3243, 0.1689, 0.5886], ["Si", 0.4993, 0.5011, 0.5895], ["Si", 0.6617, 0.827, 0.5907], ["Si", 0.4958, 0.9973, 0.5885], ["Si", 0.655, 0.3258, 0.5931], ["Si", 0.8271, 0.6635, 0.5886], ["Si", 0.828, 0.1655, 0.5904], ["C", 0.1633, 0.667, 0.5783], ["C", 0.3305, 0.0026, 0.5762], ["C", 0.1563, 0.1626, 0.5757], ["C", 0.3287, 0.4971, 0.5776], ["C", 0.4947, 0.8278, 0.5774], ["C", 0.496, 0.3324, 0.577], ["C", 0.663, 0.6656, 0.5747], ["C", 0.8252, 0.9971, 0.5769], ["C", 0.6622, 0.166, 0.577], ["C", 0.8241, 0.4931, 0.5777], ["C", 0.9987, 0.8315, 0.5775], ["C", 0.9964, 0.3335, 0.5775], ["Si", 0.1662, 0.6668, 0.5369], ["Si", 0.3325, 0.0004, 0.5359], ["Si", 0.1645, 0.1659, 0.5357], ["Si", 0.3325, 0.4998, 0.5365], ["Si", 0.499, 0.8316, 0.5364], ["Si", 0.5003, 0.3335, 0.5362], ["Si", 0.666, 0.6667, 0.5353], ["Si", 0.8317, 0.9993, 0.5362], ["Si", 0.6662, 0.1673, 0.5363], ["Si", 0.831, 0.4978, 0.5366], ["Si", 0.0004, 0.8332, 0.5364], ["Si", 0.9995, 0.3335, 0.5365], ["C", 0.1667, 0.5, 0.5227], ["C", 0.3333, 0.8333, 0.5227], ["C", 0.1667, 1.0, 0.5227], ["C", 0.3333, 0.3333, 0.5227], ["C", 0.5, 0.6667, 0.5227], ["C", 0.5, 0.1667, 0.5227], ["C", 0.6667, 0.5, 0.5227], ["C", 0.8333, 0.8333, 0.5227], ["C", 0.6667, 1.0, 0.5227], ["C", 0.8333, 0.3333, 0.5227], ["C", 0.0, 0.6667, 0.5227], ["C", 0.0, 0.1667, 0.5227], ["Si", 0.1667, 0.5, 0.4819], ["Si", 0.3333, 0.8333, 0.4819], ["Si", 0.1667, 1.0, 0.4819], ["Si", 0.3333, 0.3333, 0.4819], ["Si", 0.5, 0.6667, 0.4819], ["Si", 0.5, 0.1667, 0.4819], ["Si", 0.6667, 0.5, 0.4819], ["Si", 0.8333, 0.8333, 0.4819], ["Si", 0.6667, 1.0, 0.4819], ["Si", 0.8333, 0.3333, 0.4819], ["Si", 0.0, 0.6667, 0.4819], ["Si", 0.0, 0.1667, 0.4819], ["C", 0.1667, 0.6667, 0.4683], ["C", 0.3333, 0.0, 0.4683], ["C", 0.1667, 0.1667, 0.4683], ["C", 0.3333, 0.5, 0.4683], ["C", 0.5, 0.8333, 0.4683], ["C", 0.5, 0.3333, 0.4683], ["C", 0.6667, 0.6667, 0.4683], ["C", 0.8333, 0.0, 0.4683], ["C", 0.6667, 0.1667, 0.4683], ["C", 0.8333, 0.5, 0.4683], ["C", 0.0, 0.8333, 0.4683], ["C", 0.0, 0.3333, 0.4683], ["Si", 0.1667, 0.6667, 0.4277], ["Si", 0.3333, 0.0, 0.4277], ["Si", 0.1667, 0.1667, 0.4277], ["Si", 0.3333, 0.5, 0.4277], ["Si", 0.5, 0.8333, 0.4277], ["Si", 0.5, 0.3333, 0.4277], ["Si", 0.6667, 0.6667, 0.4277], ["Si", 0.8333, 0.0, 0.4277], ["Si", 0.6667, 0.1667, 0.4277], ["Si", 0.8333, 0.5, 0.4277], ["Si", 0.0, 0.8333, 0.4277], ["Si", 0.0, 0.3333, 0.4277], ["C", 1.0, 0.5, 0.4142], ["C", 0.1667, 0.8333, 0.4142], ["C", 0.0, 0.0, 0.4142], ["C", 0.1667, 0.3333, 0.4142], ["C", 0.3333, 0.6667, 0.4142], ["C", 0.3333, 0.1667, 0.4142], ["C", 0.5, 0.5, 0.4142], ["C", 0.6667, 0.8333, 0.4142], ["C", 0.5, 1.0, 0.4142], ["C", 0.6667, 0.3333, 0.4142], ["C", 0.8333, 0.6667, 0.4142], ["C", 0.8333, 0.1667, 0.4142], ["Si", 1.0, 0.5, 0.3734], ["Si", 0.1667, 0.8333, 0.3734], ["Si", 0.0, 0.0, 0.3734], ["Si", 0.1667, 0.3333, 0.3734], ["Si", 0.3333, 0.6667, 0.3734], ["Si", 0.3333, 0.1667, 0.3734], ["Si", 0.5, 0.5, 0.3734], ["Si", 0.6667, 0.8333, 0.3734], ["Si", 0.5, 1.0, 0.3734], ["Si", 0.6667, 0.3333, 0.3734], ["Si", 0.8333, 0.6667, 0.3734], ["Si", 0.8333, 0.1667, 0.3734], ["C", 0.1667, 0.6667, 0.3598], ["C", 0.3333, 0.0, 0.3598], ["C", 0.1667, 0.1667, 0.3598], ["C", 0.3333, 0.5, 0.3598], ["C", 0.5, 0.8333, 0.3598], ["C", 0.5, 0.3333, 0.3598], ["C", 0.6667, 0.6667, 0.3598], ["C", 0.8333, 0.0, 0.3598], ["C", 0.6667, 0.1667, 0.3598], ["C", 0.8333, 0.5, 0.3598], ["C", 0.0, 0.8333, 0.3598], ["C", 0.0, 0.3333, 0.3598], ["H", 0.1667, 0.6667, 0.3368], ["H", 0.3333, 0.0, 0.3368], ["H", 0.1667, 0.1667, 0.3368], ["H", 0.3333, 0.5, 0.3368], ["H", 0.5, 0.8333, 0.3368], ["H", 0.5, 0.3333, 0.3368], ["H", 0.6667, 0.6667, 0.3368], ["H", 0.8333, 0.0, 0.3368], ["H", 0.6667, 0.1667, 0.3368], ["H", 0.8333, 0.5, 0.3368], ["H", 0.0, 0.8333, 0.3368], ["H", 0.0, 0.3333, 0.3368], ["Si", 0.994, 0.4993, 0.9985], ["Si", 0.1729, 0.8415, 0.0019], ["Si", 0.0022, 0.0074, 0.9993], ["Si", 0.1687, 0.3373, 0.999], ["Si", 0.3333, 0.6756, 0.9982], ["Si", 0.3378, 0.1673, 0.9988], ["Si", 0.5077, 0.5125, 0.9968], ["Si", 0.6639, 0.8325, 0.9987], ["Si", 0.5067, 0.0073, 0.0044], ["Si", 0.6689, 0.3405, 0.0008], ["Si", 0.8423, 0.6759, 0.0027], ["Si", 0.8374, 0.1692, 0.9998], ["C", 0.163, 0.6668, 0.0123], ["C", 0.3377, 0.006, 0.0159], ["C", 0.1715, 0.1714, 0.0125], ["C", 0.3365, 0.5069, 0.0108], ["C", 0.5003, 0.8352, 0.0141], ["C", 0.5002, 0.3393, 0.0115], ["C", 0.6711, 0.6709, 0.0135], ["C", 0.8327, 0.0009, 0.0129], ["C", 0.6751, 0.1758, 0.0141], ["C", 0.8351, 0.5045, 0.0144], ["C", 0.0068, 0.8444, 0.0143], ["C", 0.0024, 0.3378, 0.013], ["Si", 0.1657, 0.6659, 0.0538], ["Si", 0.3335, 0.0012, 0.0554], ["Si", 0.1677, 0.1673, 0.0537], ["Si", 0.3341, 0.5013, 0.0531], ["Si", 0.4997, 0.8327, 0.0544], ["Si", 0.4995, 0.3346, 0.0534], ["Si", 0.6668, 0.6671, 0.0541], ["Si", 0.8329, 0.9998, 0.0539], ["Si", 0.6689, 0.1687, 0.0547], ["Si", 0.8338, 0.5003, 0.0547], ["Si", 0.0014, 0.8361, 0.0547], ["Si", 0.0005, 0.3344, 0.0539], ["C", 0.1667, 0.5, 0.0677], ["C", 0.3333, 0.8333, 0.0677], ["C", 0.1667, 1.0, 0.0677], ["C", 0.3333, 0.3333, 0.0677], ["C", 0.5, 0.6667, 0.0677], ["C", 0.5, 0.1667, 0.0677], ["C", 0.6667, 0.5, 0.0677], ["C", 0.8333, 0.8333, 0.0677], ["C", 0.6667, 1.0, 0.0677], ["C", 0.8333, 0.3333, 0.0677], ["C", 0.0, 0.6667, 0.0677], ["C", 0.0, 0.1667, 0.0677], ["Si", 0.1667, 0.5, 0.1085], ["Si", 0.3333, 0.8333, 0.1085], ["Si", 0.1667, 1.0, 0.1085], ["Si", 0.3333, 0.3333, 0.1085], ["Si", 0.5, 0.6667, 0.1085], ["Si", 0.5, 0.1667, 0.1085], ["Si", 0.6667, 0.5, 0.1085], ["Si", 0.8333, 0.8333, 0.1085], ["Si", 0.6667, 1.0, 0.1085], ["Si", 0.8333, 0.3333, 0.1085], ["Si", 0.0, 0.6667, 0.1085], ["Si", 0.0, 0.1667, 0.1085], ["C", 0.1667, 0.6667, 0.1221], ["C", 0.3333, 0.0, 0.1221], ["C", 0.1667, 0.1667, 0.1221], ["C", 0.3333, 0.5, 0.1221], ["C", 0.5, 0.8333, 0.1221], ["C", 0.5, 0.3333, 0.1221], ["C", 0.6667, 0.6667, 0.1221], ["C", 0.8333, 0.0, 0.1221], ["C", 0.6667, 0.1667, 0.1221], ["C", 0.8333, 0.5, 0.1221], ["C", 0.0, 0.8333, 0.1221], ["C", 0.0, 0.3333, 0.1221], ["Si", 0.1667, 0.6667, 0.1627], ["Si", 0.3333, 0.0, 0.1627], ["Si", 0.1667, 0.1667, 0.1627], ["Si", 0.3333, 0.5, 0.1627], ["Si", 0.5, 0.8333, 0.1627], ["Si", 0.5, 0.3333, 0.1627], ["Si", 0.6667, 0.6667, 0.1627], ["Si", 0.8333, 0.0, 0.1627], ["Si", 0.6667, 0.1667, 0.1627], ["Si", 0.8333, 0.5, 0.1627], ["Si", 0.0, 0.8333, 0.1627], ["Si", 0.0, 0.3333, 0.1627], ["C", 1.0, 0.5, 0.1762], ["C", 0.1667, 0.8333, 0.1762], ["C", 0.0, 0.0, 0.1762], ["C", 0.1667, 0.3333, 0.1762], ["C", 0.3333, 0.6667, 0.1762], ["C", 0.3333, 0.1667, 0.1762], ["C", 0.5, 0.5, 0.1762], ["C", 0.6667, 0.8333, 0.1762], ["C", 0.5, 1.0, 0.1762], ["C", 0.6667, 0.3333, 0.1762], ["C", 0.8333, 0.6667, 0.1762], ["C", 0.8333, 0.1667, 0.1762], ["Si", 1.0, 0.5, 0.217], ["Si", 0.1667, 0.8333, 0.217], ["Si", 0.0, 0.0, 0.217], ["Si", 0.1667, 0.3333, 0.217], ["Si", 0.3333, 0.6667, 0.217], ["Si", 0.3333, 0.1667, 0.217], ["Si", 0.5, 0.5, 0.217], ["Si", 0.6667, 0.8333, 0.217], ["Si", 0.5, 1.0, 0.217], ["Si", 0.6667, 0.3333, 0.217], ["Si", 0.8333, 0.6667, 0.217], ["Si", 0.8333, 0.1667, 0.217], ["C", 0.1667, 0.6667, 0.2306], ["C", 0.3333, 0.0, 0.2306], ["C", 0.1667, 0.1667, 0.2306], ["C", 0.3333, 0.5, 0.2306], ["C", 0.5, 0.8333, 0.2306], ["C", 0.5, 0.3333, 0.2306], ["C", 0.6667, 0.6667, 0.2306], ["C", 0.8333, 0.0, 0.2306], ["C", 0.6667, 0.1667, 0.2306], ["C", 0.8333, 0.5, 0.2306], ["C", 0.0, 0.8333, 0.2306], ["C", 0.0, 0.3333, 0.2306], ["H", 0.1667, 0.6667, 0.2536], ["H", 0.3333, 0.0, 0.2536], ["H", 0.1667, 0.1667, 0.2536], ["H", 0.3333, 0.5, 0.2536], ["H", 0.5, 0.8333, 0.2536], ["H", 0.5, 0.3333, 0.2536], ["H", 0.6667, 0.6667, 0.2536], ["H", 0.8333, 0.0, 0.2536], ["H", 0.6667, 0.1667, 0.2536], ["H", 0.8333, 0.5, 0.2536], ["H", 0.0, 0.8333, 0.2536], ["H", 0.0, 0.3333, 0.2536], ["Si", 0.8936, 0.7299, 0.9355], ["Si", 0.9393, 0.565, 0.779], ["O", 0.239, 0.2443, 0.8041], ["O", 0.932, 0.839, 0.6726], ["Si", 0.8595, 0.8659, 0.861], ["Si", 0.9699, 0.5057, 0.661], ["O", 0.2266, 0.6332, 0.836], ["O", 0.5714, 0.655, 0.7528], ["O", 0.5072, 0.0228, 0.97], ["Si", 0.6663, 0.6559, 0.6387], ["O", 0.8203, 0.5559, 0.9225], ["Si", 0.711, 0.5538, 0.8924], ["O", 0.9854, 0.6039, 0.8128], ["O", 0.7972, 0.7032, 0.8741], ["O", 0.8489, 0.993, 0.8789], ["O", 0.3576, 0.8378, 0.6686], ["O", 0.2035, 0.8709, 0.8285], ["O", 0.3243, 0.6906, 0.9633], ["Si", 0.2299, 0.2405, 0.6456], ["O", 0.7198, 0.4235, 0.8757], ["B", 0.4867, 0.5147, 0.7466], ["O", 0.0947, 0.918, 0.7311], ["O", 0.2132, 0.6796, 0.91], ["O", 0.3133, 0.1905, 0.7143], ["O", 0.2472, 0.9331, 0.8825], ["O", 0.688, 0.6426, 0.6721], ["O", 0.0284, 0.9318, 0.8543], ["O", 0.3794, 0.989, 0.7277], ["O", 0.9168, 0.6933, 0.7658], ["Si", 0.5958, 0.6774, 0.9371], ["O", 0.1612, 0.3182, 0.6259], ["O", 0.9712, 0.9889, 0.6244], ["O", 0.9837, 0.5035, 0.6258], ["O", 0.5155, 0.2761, 0.7981], ["Si", 0.2306, 0.2642, 0.8389], ["O", 0.9596, 0.4794, 0.9624], ["O", 0.6777, 0.3551, 0.9655], ["O", 0.288, 0.55, 0.7883], ["O", 0.8526, 0.051, 0.6703], ["Si", 0.7493, 0.2889, 0.8835], ["O", 0.3572, 0.8076, 0.7666], ["O", 0.6084, 0.9697, 0.8365], ["Si", 0.6498, 0.2504, 0.7893], ["O", 0.5804, 0.1081, 0.7677], ["O", 0.8329, 0.8766, 0.7458], ["Si", 0.3583, 0.9948, 0.9547], ["O", 0.7659, 0.2953, 0.9186], ["O", 0.3994, 0.096, 0.6618], ["O", 0.5898, 0.9061, 0.7352], ["O", 0.4966, 0.6977, 0.8256], ["Si", 0.4797, 0.9567, 0.7496], ["Si", 0.8164, 0.175, 0.6598], ["B", 0.3677, 0.5679, 0.7091], ["O", 0.0434, 0.8033, 0.9184], ["O", 0.658, 0.1456, 0.6701], ["B", 0.8385, 0.6858, 0.6821], ["O", 0.1452, 0.315, 0.9638], ["O", 0.2894, 0.1553, 0.8502], ["O", 0.317, 0.4403, 0.8407], ["O", 0.0812, 0.5749, 0.7625], ["Si", 0.3295, 0.5773, 0.8226], ["O", 0.0025, 0.0294, 0.9636], ["O", 0.5264, 0.5409, 0.962], ["Si", 0.0023, 0.1737, 0.9499], ["O", 0.701, 0.2094, 0.8189], ["O", 0.6305, 0.3058, 0.6289], ["Si", 0.1437, 0.7715, 0.8959], ["O", 0.6188, 0.1491, 0.8675], ["O", 0.6597, 0.7994, 0.6259], ["O", 0.6614, 0.8872, 0.7859], ["O", 0.8895, 0.2723, 0.8744], ["O", 0.791, 0.4021, 0.7773], ["O", 0.8072, 0.6621, 0.623], ["Si", 0.2633, 0.0442, 0.7335], ["Si", 0.6355, 0.8528, 0.8197], ["O", 0.3844, 0.9209, 0.9265], ["Si", 0.9248, 0.7931, 0.738], ["Si", 0.9577, 0.9869, 0.6596], ["Si", 0.1155, 0.6948, 0.8354], ["O", 0.3463, 0.1396, 0.9632], ["O", 0.52, 0.5186, 0.6245], ["Si", 0.6692, 0.8337, 0.7538], ["O", 0.0508, 0.6733, 0.8682], ["O", 0.1348, 0.586, 0.6727], ["Si", 0.2969, 0.6694, 0.6616], ["O", 0.2965, 0.5857, 0.7314], ["O", 0.2004, 0.8656, 0.6268], ["O", 0.8587, 0.1703, 0.9643], ["O", 0.7762, 0.7748, 0.928], ["O", 0.0101, 0.1895, 0.9154], ["O", 0.3856, 0.6158, 0.6823], ["O", 0.202, 0.8649, 0.9672], ["Si", 0.1975, 0.9789, 0.8532], ["O", 0.9177, 0.3392, 0.6711], ["O", 0.309, 0.1854, 0.623], ["Si", 0.8106, 0.4162, 0.9433], ["Si", 0.3673, 0.2549, 0.7837], ["O", 0.2899, 0.1057, 0.7661], ["Si", 0.9578, 0.1682, 0.8816], ["Si", 0.2541, 0.6324, 0.7624], ["O", 0.6391, 0.8101, 0.9647], ["Si", 0.3594, 0.7536, 0.9303], ["O", 0.7749, 0.8482, 0.8313], ["O", 0.1201, 0.1171, 0.6672], ["O", 0.5776, 0.5462, 0.9092], ["Si", 0.3527, 0.9458, 0.6453], ["O", 0.8233, 0.171, 0.6249], ["O", 0.5657, 0.3341, 0.6856], ["B", 0.6414, 0.1088, 0.8406], ["O", 0.3218, 0.6521, 0.6275], ["O", 0.486, 0.7225, 0.9199], ["O", 0.8837, 0.5824, 0.6712], ["O", 0.4868, 0.989, 0.6232], ["Si", 0.4184, 0.3306, 0.6955], ["O", 0.8829, 0.6918, 0.9687], ["O", 0.0843, 0.2162, 0.8574], ["O", 0.8419, 0.6803, 0.7131], ["Si", 0.5698, 0.2258, 0.6605], ["O", 0.4399, 0.4808, 0.7161], ["O", 0.4309, 0.4007, 0.7638], ["O", 0.3445, 0.3566, 0.6681]]}, "structure_after_r2scan": {"lattice_angstrom": [[9.228, 5.328, 0.0], [-9.228, 5.328, 0.0], [0.0, 0.0, 46.416]], "sites_fractional": [["Si", 0.9955, 0.4996, 0.5911], ["Si", 0.1707, 0.8381, 0.5914], ["Si", 0.9922, 0.9956, 0.59], ["Si", 0.1627, 0.3294, 0.5905], ["Si", 0.3299, 0.6621, 0.5921], ["Si", 0.3267, 0.1689, 0.5887], ["Si", 0.5013, 0.5009, 0.5896], ["Si", 0.664, 0.8271, 0.5907], ["Si", 0.4978, 0.9972, 0.5885], ["Si", 0.6576, 0.3258, 0.5927], ["Si", 0.8297, 0.6637, 0.5886], ["Si", 0.8298, 0.1652, 0.5902], ["C", 0.1655, 0.667, 0.5784], ["C", 0.3326, 0.0029, 0.5764], ["C", 0.1586, 0.1629, 0.5759], ["C", 0.3308, 0.4975, 0.5778], ["C", 0.4968, 0.8282, 0.5775], ["C", 0.4978, 0.3324, 0.577], ["C", 0.665, 0.6655, 0.5749], ["C", 0.8275, 0.9973, 0.577], ["C", 0.6641, 0.1656, 0.577], ["C", 0.8269, 0.4937, 0.5777], ["C", 0.0006, 0.8319, 0.5776], ["C", 0.9982, 0.3334, 0.5777], ["Si", 0.1667, 0.6669, 0.5369], ["Si", 0.3328, 0.0005, 0.536], ["Si", 0.1648, 0.1658, 0.5358], ["Si", 0.3329, 0.4998, 0.5366], ["Si", 0.4995, 0.8316, 0.5365], ["Si", 0.5005, 0.3334, 0.5363], ["Si", 0.6661, 0.6666, 0.5354], ["Si", 0.8319, 0.9992, 0.5363], ["Si", 0.6664, 0.1671, 0.5363], ["Si", 0.8313, 0.4978, 0.5366], ["Si", 0.0008, 0.8333, 0.5365], ["Si", 0.9999, 0.3334, 0.5366], ["C", 0.1667, 0.5, 0.5227], ["C", 0.3333, 0.8333, 0.5227], ["C", 0.1667, 1.0, 0.5227], ["C", 0.3333, 0.3333, 0.5227], ["C", 0.5, 0.6667, 0.5227], ["C", 0.5, 0.1667, 0.5227], ["C", 0.6667, 0.5, 0.5227], ["C", 0.8333, 0.8333, 0.5227], ["C", 0.6667, 1.0, 0.5227], ["C", 0.8333, 0.3333, 0.5227], ["C", 0.0, 0.6667, 0.5227], ["C", 0.0, 0.1667, 0.5227], ["Si", 0.1667, 0.5, 0.4819], ["Si", 0.3333, 0.8333, 0.4819], ["Si", 0.1667, 1.0, 0.4819], ["Si", 0.3333, 0.3333, 0.4819], ["Si", 0.5, 0.6667, 0.4819], ["Si", 0.5, 0.1667, 0.4819], ["Si", 0.6667, 0.5, 0.4819], ["Si", 0.8333, 0.8333, 0.4819], ["Si", 0.6667, 1.0, 0.4819], ["Si", 0.8333, 0.3333, 0.4819], ["Si", 0.0, 0.6667, 0.4819], ["Si", 0.0, 0.1667, 0.4819], ["C", 0.1667, 0.6667, 0.4683], ["C", 0.3333, 0.0, 0.4683], ["C", 0.1667, 0.1667, 0.4683], ["C", 0.3333, 0.5, 0.4683], ["C", 0.5, 0.8333, 0.4683], ["C", 0.5, 0.3333, 0.4683], ["C", 0.6667, 0.6667, 0.4683], ["C", 0.8333, 0.0, 0.4683], ["C", 0.6667, 0.1667, 0.4683], ["C", 0.8333, 0.5, 0.4683], ["C", 0.0, 0.8333, 0.4683], ["C", 0.0, 0.3333, 0.4683], ["Si", 0.1667, 0.6667, 0.4277], ["Si", 0.3333, 0.0, 0.4277], ["Si", 0.1667, 0.1667, 0.4277], ["Si", 0.3333, 0.5, 0.4277], ["Si", 0.5, 0.8333, 0.4277], ["Si", 0.5, 0.3333, 0.4277], ["Si", 0.6667, 0.6667, 0.4277], ["Si", 0.8333, 0.0, 0.4277], ["Si", 0.6667, 0.1667, 0.4277], ["Si", 0.8333, 0.5, 0.4277], ["Si", 0.0, 0.8333, 0.4277], ["Si", 0.0, 0.3333, 0.4277], ["C", 1.0, 0.5, 0.4142], ["C", 0.1667, 0.8333, 0.4142], ["C", 0.0, 0.0, 0.4142], ["C", 0.1667, 0.3333, 0.4142], ["C", 0.3333, 0.6667, 0.4142], ["C", 0.3333, 0.1667, 0.4142], ["C", 0.5, 0.5, 0.4142], ["C", 0.6667, 0.8333, 0.4142], ["C", 0.5, 1.0, 0.4142], ["C", 0.6667, 0.3333, 0.4142], ["C", 0.8333, 0.6667, 0.4142], ["C", 0.8333, 0.1667, 0.4142], ["Si", 1.0, 0.5, 0.3734], ["Si", 0.1667, 0.8333, 0.3734], ["Si", 0.0, 0.0, 0.3734], ["Si", 0.1667, 0.3333, 0.3734], ["Si", 0.3333, 0.6667, 0.3734], ["Si", 0.3333, 0.1667, 0.3734], ["Si", 0.5, 0.5, 0.3734], ["Si", 0.6667, 0.8333, 0.3734], ["Si", 0.5, 1.0, 0.3734], ["Si", 0.6667, 0.3333, 0.3734], ["Si", 0.8333, 0.6667, 0.3734], ["Si", 0.8333, 0.1667, 0.3734], ["C", 0.1667, 0.6667, 0.3598], ["C", 0.3333, 0.0, 0.3598], ["C", 0.1667, 0.1667, 0.3598], ["C", 0.3333, 0.5, 0.3598], ["C", 0.5, 0.8333, 0.3598], ["C", 0.5, 0.3333, 0.3598], ["C", 0.6667, 0.6667, 0.3598], ["C", 0.8333, 0.0, 0.3598], ["C", 0.6667, 0.1667, 0.3598], ["C", 0.8333, 0.5, 0.3598], ["C", 0.0, 0.8333, 0.3598], ["C", 0.0, 0.3333, 0.3598], ["H", 0.1667, 0.6667, 0.3368], ["H", 0.3333, 0.0, 0.3368], ["H", 0.1667, 0.1667, 0.3368], ["H", 0.3333, 0.5, 0.3368], ["H", 0.5, 0.8333, 0.3368], ["H", 0.5, 0.3333, 0.3368], ["H", 0.6667, 0.6667, 0.3368], ["H", 0.8333, 0.0, 0.3368], ["H", 0.6667, 0.1667, 0.3368], ["H", 0.8333, 0.5, 0.3368], ["H", 0.0, 0.8333, 0.3368], ["H", 0.0, 0.3333, 0.3368], ["Si", 0.9939, 0.4959, 0.9988], ["Si", 0.1718, 0.8374, 0.002], ["Si", 0.0017, 0.0039, 0.9995], ["Si", 0.1686, 0.3339, 0.9991], ["Si", 0.3327, 0.6714, 0.9986], ["Si", 0.337, 0.1633, 0.9987], ["Si", 0.507, 0.5081, 0.9973], ["Si", 0.6634, 0.8288, 0.9988], ["Si", 0.5066, 0.004, 0.0041], ["Si", 0.6683, 0.3367, 0.0008], ["Si", 0.8418, 0.6722, 0.0027], ["Si", 0.8376, 0.1661, 0.9998], ["C", 0.1628, 0.6639, 0.0125], ["C", 0.3373, 0.0026, 0.0158], ["C", 0.1714, 0.1684, 0.0126], ["C", 0.3362, 0.5036, 0.011], ["C", 0.5003, 0.8325, 0.014], ["C", 0.4997, 0.3356, 0.0115], ["C", 0.6711, 0.6678, 0.0135], ["C", 0.8319, 0.9976, 0.0129], ["C", 0.6747, 0.1725, 0.014], ["C", 0.8344, 0.5013, 0.0144], ["C", 0.0061, 0.8411, 0.0142], ["C", 0.0026, 0.335, 0.0131], ["Si", 0.1655, 0.6652, 0.0538], ["Si", 0.3334, 0.0007, 0.0552], ["Si", 0.1679, 0.1667, 0.0537], ["Si", 0.3339, 0.5005, 0.0531], ["Si", 0.4997, 0.8323, 0.0544], ["Si", 0.4993, 0.3338, 0.0534], ["Si", 0.667, 0.6666, 0.0541], ["Si", 0.8326, 0.999, 0.0538], ["Si", 0.669, 0.1682, 0.0546], ["Si", 0.8336, 0.4998, 0.0546], ["Si", 0.0013, 0.8357, 0.0547], ["Si", 0.0004, 0.3339, 0.0539], ["C", 0.1667, 0.5, 0.0677], ["C", 0.3333, 0.8333, 0.0677], ["C", 0.1667, 1.0, 0.0677], ["C", 0.3333, 0.3333, 0.0677], ["C", 0.5, 0.6667, 0.0677], ["C", 0.5, 0.1667, 0.0677], ["C", 0.6667, 0.5, 0.0677], ["C", 0.8333, 0.8333, 0.0677], ["C", 0.6667, 1.0, 0.0677], ["C", 0.8333, 0.3333, 0.0677], ["C", 0.0, 0.6667, 0.0677], ["C", 0.0, 0.1667, 0.0677], ["Si", 0.1667, 0.5, 0.1085], ["Si", 0.3333, 0.8333, 0.1085], ["Si", 0.1667, 1.0, 0.1085], ["Si", 0.3333, 0.3333, 0.1085], ["Si", 0.5, 0.6667, 0.1085], ["Si", 0.5, 0.1667, 0.1085], ["Si", 0.6667, 0.5, 0.1085], ["Si", 0.8333, 0.8333, 0.1085], ["Si", 0.6667, 1.0, 0.1085], ["Si", 0.8333, 0.3333, 0.1085], ["Si", 0.0, 0.6667, 0.1085], ["Si", 0.0, 0.1667, 0.1085], ["C", 0.1667, 0.6667, 0.1221], ["C", 0.3333, 0.0, 0.1221], ["C", 0.1667, 0.1667, 0.1221], ["C", 0.3333, 0.5, 0.1221], ["C", 0.5, 0.8333, 0.1221], ["C", 0.5, 0.3333, 0.1221], ["C", 0.6667, 0.6667, 0.1221], ["C", 0.8333, 0.0, 0.1221], ["C", 0.6667, 0.1667, 0.1221], ["C", 0.8333, 0.5, 0.1221], ["C", 0.0, 0.8333, 0.1221], ["C", 0.0, 0.3333, 0.1221], ["Si", 0.1667, 0.6667, 0.1627], ["Si", 0.3333, 0.0, 0.1627], ["Si", 0.1667, 0.1667, 0.1627], ["Si", 0.3333, 0.5, 0.1627], ["Si", 0.5, 0.8333, 0.1627], ["Si", 0.5, 0.3333, 0.1627], ["Si", 0.6667, 0.6667, 0.1627], ["Si", 0.8333, 0.0, 0.1627], ["Si", 0.6667, 0.1667, 0.1627], ["Si", 0.8333, 0.5, 0.1627], ["Si", 0.0, 0.8333, 0.1627], ["Si", 0.0, 0.3333, 0.1627], ["C", 1.0, 0.5, 0.1762], ["C", 0.1667, 0.8333, 0.1762], ["C", 0.0, 0.0, 0.1762], ["C", 0.1667, 0.3333, 0.1762], ["C", 0.3333, 0.6667, 0.1762], ["C", 0.3333, 0.1667, 0.1762], ["C", 0.5, 0.5, 0.1762], ["C", 0.6667, 0.8333, 0.1762], ["C", 0.5, 1.0, 0.1762], ["C", 0.6667, 0.3333, 0.1762], ["C", 0.8333, 0.6667, 0.1762], ["C", 0.8333, 0.1667, 0.1762], ["Si", 1.0, 0.5, 0.217], ["Si", 0.1667, 0.8333, 0.217], ["Si", 0.0, 0.0, 0.217], ["Si", 0.1667, 0.3333, 0.217], ["Si", 0.3333, 0.6667, 0.217], ["Si", 0.3333, 0.1667, 0.217], ["Si", 0.5, 0.5, 0.217], ["Si", 0.6667, 0.8333, 0.217], ["Si", 0.5, 1.0, 0.217], ["Si", 0.6667, 0.3333, 0.217], ["Si", 0.8333, 0.6667, 0.217], ["Si", 0.8333, 0.1667, 0.217], ["C", 0.1667, 0.6667, 0.2306], ["C", 0.3333, 0.0, 0.2306], ["C", 0.1667, 0.1667, 0.2306], ["C", 0.3333, 0.5, 0.2306], ["C", 0.5, 0.8333, 0.2306], ["C", 0.5, 0.3333, 0.2306], ["C", 0.6667, 0.6667, 0.2306], ["C", 0.8333, 0.0, 0.2306], ["C", 0.6667, 0.1667, 0.2306], ["C", 0.8333, 0.5, 0.2306], ["C", 0.0, 0.8333, 0.2306], ["C", 0.0, 0.3333, 0.2306], ["H", 0.1667, 0.6667, 0.2536], ["H", 0.3333, 0.0, 0.2536], ["H", 0.1667, 0.1667, 0.2536], ["H", 0.3333, 0.5, 0.2536], ["H", 0.5, 0.8333, 0.2536], ["H", 0.5, 0.3333, 0.2536], ["H", 0.6667, 0.6667, 0.2536], ["H", 0.8333, 0.0, 0.2536], ["H", 0.6667, 0.1667, 0.2536], ["H", 0.8333, 0.5, 0.2536], ["H", 0.0, 0.8333, 0.2536], ["H", 0.0, 0.3333, 0.2536], ["Si", 0.8919, 0.7199, 0.9355], ["Si", 0.9453, 0.556, 0.7792], ["O", 0.2476, 0.2371, 0.805], ["O", 0.9358, 0.8391, 0.6727], ["Si", 0.8601, 0.8553, 0.8624], ["Si", 0.9764, 0.5055, 0.6606], ["O", 0.2342, 0.6313, 0.8359], ["O", 0.5796, 0.6466, 0.7533], ["O", 0.5063, 0.0178, 0.9697], ["Si", 0.67, 0.6555, 0.6386], ["O", 0.8188, 0.5455, 0.9228], ["Si", 0.7081, 0.5409, 0.893], ["O", 0.9906, 0.597, 0.8129], ["O", 0.796, 0.6906, 0.8748], ["O", 0.8493, 0.9837, 0.8798], ["O", 0.3609, 0.8367, 0.6688], ["O", 0.2035, 0.8642, 0.8289], ["O", 0.322, 0.6816, 0.9636], ["Si", 0.2332, 0.2401, 0.6456], ["O", 0.7156, 0.4094, 0.8763], ["B", 0.4925, 0.5073, 0.7468], ["O", 0.1033, 0.9111, 0.7317], ["O", 0.2107, 0.6673, 0.9106], ["O", 0.3216, 0.1843, 0.7146], ["O", 0.2493, 0.9215, 0.8829], ["O", 0.6932, 0.641, 0.672], ["O", 0.0292, 0.9205, 0.8566], ["O", 0.3875, 0.9816, 0.7288], ["O", 0.9209, 0.6816, 0.7653], ["Si", 0.5935, 0.6682, 0.9376], ["O", 0.165, 0.3184, 0.6261], ["O", 0.9759, 0.9905, 0.6245], ["O", 0.99, 0.5051, 0.6257], ["O", 0.5233, 0.2696, 0.7983], ["Si", 0.2322, 0.2548, 0.8396], ["O", 0.9592, 0.4732, 0.9627], ["O", 0.6767, 0.3484, 0.9655], ["O", 0.2915, 0.5395, 0.7889], ["O", 0.8567, 0.0509, 0.6705], ["Si", 0.7495, 0.2775, 0.8842], ["O", 0.3643, 0.7988, 0.7677], ["O", 0.6077, 0.9573, 0.8364], ["Si", 0.6567, 0.2414, 0.7902], ["O", 0.5875, 0.098, 0.769], ["O", 0.8414, 0.8698, 0.7466], ["Si", 0.3565, 0.9878, 0.9547], ["O", 0.7682, 0.2866, 0.9191], ["O", 0.4037, 0.0948, 0.662], ["O", 0.5963, 0.8973, 0.7362], ["O", 0.5013, 0.6851, 0.8258], ["Si", 0.4867, 0.9477, 0.7507], ["Si", 0.8198, 0.1737, 0.6595], ["B", 0.3745, 0.5642, 0.7094], ["O", 0.0409, 0.7918, 0.9181], ["O", 0.6621, 0.1444, 0.6703], ["B", 0.8441, 0.6848, 0.6817], ["O", 0.146, 0.3108, 0.9639], ["O", 0.2894, 0.146, 0.8515], ["O", 0.3152, 0.4308, 0.8416], ["O", 0.0874, 0.5663, 0.7629], ["Si", 0.3328, 0.5689, 0.8231], ["O", 0.0024, 0.0245, 0.9637], ["O", 0.525, 0.5325, 0.9622], ["Si", 0.0037, 0.1693, 0.9502], ["O", 0.7032, 0.2003, 0.8204], ["O", 0.6345, 0.3049, 0.6287], ["Si", 0.1433, 0.7602, 0.8961], ["O", 0.6208, 0.1341, 0.8687], ["O", 0.6635, 0.7991, 0.626], ["O", 0.6692, 0.8763, 0.7866], ["O", 0.8908, 0.2635, 0.8747], ["O", 0.7995, 0.3911, 0.7781], ["O", 0.8105, 0.6618, 0.623], ["Si", 0.2717, 0.038, 0.734], ["Si", 0.6389, 0.8416, 0.8203], ["O", 0.3814, 0.9101, 0.9268], ["Si", 0.9326, 0.7865, 0.7381], ["Si", 0.9617, 0.987, 0.6595], ["Si", 0.1193, 0.6881, 0.8356], ["O", 0.3447, 0.1329, 0.9631], ["O", 0.5236, 0.5179, 0.6247], ["Si", 0.677, 0.8251, 0.7544], ["O", 0.0527, 0.6626, 0.8682], ["O", 0.1407, 0.5825, 0.6729], ["Si", 0.3032, 0.6688, 0.6618], ["O", 0.3038, 0.5789, 0.7322], ["O", 0.2037, 0.8646, 0.6269], ["O", 0.8603, 0.1668, 0.9643], ["O", 0.7733, 0.763, 0.928], ["O", 0.0132, 0.1832, 0.9155], ["O", 0.3925, 0.6167, 0.683], ["O", 0.2006, 0.8585, 0.9672], ["Si", 0.1982, 0.9697, 0.8542], ["O", 0.9212, 0.3384, 0.6706], ["O", 0.3125, 0.1852, 0.6233], ["Si", 0.8107, 0.4071, 0.9437], ["Si", 0.375, 0.2488, 0.7841], ["O", 0.2975, 0.0997, 0.7666], ["Si", 0.9591, 0.1591, 0.882], ["Si", 0.26, 0.6238, 0.763], ["O", 0.6382, 0.8024, 0.9647], ["Si", 0.3572, 0.7435, 0.9308], ["O", 0.7789, 0.8398, 0.8324], ["O", 0.1237, 0.1168, 0.6674], ["O", 0.5742, 0.5336, 0.9095], ["Si", 0.3557, 0.9443, 0.6453], ["O", 0.8248, 0.1683, 0.6249], ["O", 0.5716, 0.3325, 0.6855], ["B", 0.6429, 0.0961, 0.8415], ["O", 0.327, 0.6527, 0.6277], ["O", 0.4829, 0.7113, 0.9202], ["O", 0.8914, 0.5836, 0.6708], ["O", 0.4897, 0.9885, 0.6234], ["Si", 0.4228, 0.3248, 0.6955], ["O", 0.8845, 0.6862, 0.9687], ["O", 0.0827, 0.2045, 0.8571], ["O", 0.8488, 0.6778, 0.7127], ["Si", 0.5742, 0.2242, 0.6602], ["O", 0.4454, 0.4757, 0.7164], ["O", 0.4364, 0.3931, 0.764], ["O", 0.3472, 0.3534, 0.6688]]}, "definitions": "The barrier for holes is the channel's valence edge less the insulator's, and that for electrons is the insulator's conduction edge less the channel's. By our own rule, the glass's valence edge passes over one filled level for every 20 anions, which in oxides usually puts it 0.2 to 0.7 eV under the highest, and with nitrogen can put it further. Its conduction edge passes over up to as many empty levels that are spread over fewer than ten atoms.", "run_times": ["r²SCAN and HSE06 on the channel's crystal (8 atoms): 8 s on 16 vCPUs (Intel Xeon).", "melt, quench and vibrations of the glass with PET-MAD, 6 runs (118 atoms): 2,269 to 2,342 s each on 4 vCPUs (AMD EPYC).", "r²SCAN relaxation of the glass in the DFT code, 6 runs (118 atoms): 123 to 298 s each on 16 vCPUs (AMD EPYC).", "levels of the glass in the DFT code, once with HSE06 and twice with dielectric-dependent PBE0, 6 runs (118 atoms): 240 to 403 s each on 16 vCPUs (AMD EPYC, Intel Xeon).", "melt and quench of the insulator on the channel with PET-MAD, 10 runs (289 atoms): 617 to 1,754 s each on 16 vCPUs (AMD EPYC, Intel Xeon).", "r²SCAN relaxation of the stack in the DFT code, 10 runs (385 atoms): 186 to 475 s each on 16 vCPUs (Intel Xeon)."]}